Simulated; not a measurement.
{"formula": "MgSiF6", "space_group": "R-3", "property": "band gap under pressure", "method": {"name": "r²SCAN, from cells of slightly less and more volume with the shape and atoms relaxed, at 0 K", "program": "dft", "known_error": "In our tests of r²SCAN on nine mostly stiff crystals without moments, the gap's dE/d ln V was on average 1.0 eV from the measured one and its dE/dP 7 meV per GPa, though a soft crystal's error per GPa can be many times that."}, "notes": ["The remaining notes are on the crystal's structure and ground state.", "The gap of a halide in r²SCAN is typically 25 to 35% too narrow, by our tests."], "structure": {"cell": {"a": 4.945, "c": 12.714}, "sites": [["Mg", "3a", 0, 0, 0], ["Si", "3b", 0, 0, 0.5], ["F", "18f", 0.0287, 0.4235, 0.2434]], "relaxed_in": "r²SCAN", "starting_structure": "a calculated one, made by putting other elements into a structure from the Materials Project or the Crystallography Open Database and relaxing it with the learned potential PET-OMat"}, "values": {"gap_slope_with_pressure_meV_per_GPa": 188, "gap_slope_with_log_volume_eV": -5.26, "least_direct_gap_slope_with_log_volume_eV": -5.26, "hydrostatic_bulk_modulus_GPa": 28.0}, "ground_state": {"method": "r²SCAN", "program": "dft", "energy_above_hull_meV_per_atom": 0, "band_gap_eV": 8.95, "magnetic_order": "none"}, "notes_on_the_results": {"notes": ["With 2% less and more volume (steps of 0.02 in ln V), and the shape and atoms relaxed, the pressure changes by +0.55 and −0.57 GPa, which is a bulk modulus of 28.0 GPa. Each 1% of volume changes a by 0.49% and c by 0.01%.", "The r²SCAN gap changes by +105 meV when squeezed and by −105 meV when stretched, so dE/d ln V is −5.26 eV and dE/dP is 187.6 meV per GPa.", "The gap stays direct, so the least direct gap has nearly the same slope."]}, "run_times": {"this_property": ["r²SCAN relaxation in a fixed cell, 5 runs (8 atoms, 432 k-points): from 5 s (3 steps) to 10 s (4 steps) on 16 vCPUs (AMD EPYC), summing to 36 s.", "r²SCAN single point with band energies, 3 runs (8 atoms, 100 k-points, bands at 40 k-points): 7 to 8 s each on 4 vCPUs (AMD EPYC), summing to 22 s.", "Together these used 11 vCPU-minutes."]}}